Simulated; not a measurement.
{"formula": "YbFeO3", "space_group": "Pnma", "property": "the electronic and static permittivities, Born charges and optical vibrations at Γ", "method": {"name": "the dielectric response, starting from the crystal as relaxed in HSE06", "program": "our DFT code", "run_in": "HSE06", "as_run": ["Our DFT code calculated the response to a field and the vibrations at Γ by perturbation theory in HSE06, for the relaxed crystal, in its magnetic order and averaged over that order's domains. The force constants come from a coarser k-mesh than usual, on which soft polar vibrations come out too soft."], "by_quantity": ["birefringence: HSE06, of the electrons alone, at long wavelengths; in size", "refractive index: HSE06, of the electrons alone, at long wavelengths"], "in_general": "Perturbation theory gives the electronic permittivity and, except in most magnets, the Born charges. Where it can't take the ground state's functional, another stands in. Harmonic vibrations give the ions' part. Against measurements, r²SCAN's electronic permittivity was typically 5% off (HSE06's 2%), at worst 31% high or 66% low, and the top frequency 3%. Across 120 crystals, r²SCAN's static permittivity was typically 4% off below 20, and 21% above. Our DFT code gives the electrons' response and force constants. A repeat uses VASP. Our own scripts take slopes where runs give only forces or Berry phases, impose symmetry and sum rules, find the modes, and apply Gonze and Lee's formulas."}, "caution": "Some of these results are doubtful; see the notes after them.", "structure": {"cell": {"a": 5.549, "b": 7.589, "c": 5.228}, "sites": [["Yb", "4c", 0.0698, 0.25, 0.4781], ["Fe", "4a", 0, 0, 0], ["O", "4c", 0.4543, 0.25, 0.6202], ["O", "8d", 0.1952, 0.5621, 0.6924]], "relaxed_in": "HSE06", "starting_structure": "a measured one from the Crystallography Open Database"}, "values": {"electronic_permittivity": 5.04, "static_permittivity": 28.6, "refractive_index": 2.245, "birefringence": 0.041, "lowest_optical_vibration_at_Γ_in_cm⁻¹": 52, "highest_vibration_at_Γ_without_the_longitudinal_shift_in_cm⁻¹": 665, "highest_vibration_at_Γ_with_the_longitudinal_shift_in_cm⁻¹": 665}, "notes_on_the_results": {"notes": ["Our DFT code calculated the response to a field and the vibrations at Γ by perturbation theory in HSE06, for the relaxed crystal, in its magnetic order and averaged over that order's domains. The force constants come from a coarser k-mesh than usual, on which soft polar vibrations come out too soft.", "Electronic permittivity ε∞, with the ions held: 5.15 along a, 4.96 along b and 5.01 along c, with a mean of 5.04. Well below the gap and above the vibrations, the mean gives a refractive index of 2.245, and the birefringence is 0.041.", "Born charges in e, as means over directions: Yb +3.80, Fe +4.01, O1 −2.62 (principal values −3.20, −2.74 and −1.90), O2 −2.60 (principal values −3.32, −2.32 and −2.15).", "Static permittivity, with the ions free and the cell held: 22.9 along a, 38.8 along b and 24.0 along c, with a mean of 28.6. Of the 23.5 that the ions add to the mean, 7.16 comes from the vibration at 124 cm⁻¹ (kinetic energy 62% O, 26% Yb and 12% Fe), 3.07 from that at 313 cm⁻¹ (53% Fe and 46% O) and 2.30 from that at 252 cm⁻¹ (73% Fe and 24% O). The lowest vibration that adds 0.1 or more is at 111 cm⁻¹ (82% Yb and 16% Fe), and adds 0.12. The polar vibrations' mean frequency, weighted by what each adds and taken over inverse squares, is 182 cm⁻¹.", "Optical vibrations at Γ, without the longitudinal shift, run from 52 to 665 cm⁻¹, and number 57. The lowest one's kinetic energy is 77% Yb and 16% O, and the highest one's 100% O. With the field that a long polar wave brings, the polar vibrations reach 664 cm⁻¹ at most, so the highest frequency is still the 665 of one that isn't polar."]}, "run_times": {"this_calculation": ["Our DFT code, HSE06 DFPT Γ-point phonons with their ground state (20 atoms, 24 k-points, spin-polarised): 3.4 h on 32 vCPUs (Intel Xeon).", "Our DFT code, HSE06 single point (20 atoms, 36 k-points, spin-polarised): 66 min on 16 vCPUs (Intel Xeon).", "Our DFT code, HSE06 DFPT permittivity and Born charges with their ground state (20 atoms, 36 k-points, spin-polarised): 53 min on 32 vCPUs (AMD EPYC).", "Together these used 156 vCPU-hours."]}}